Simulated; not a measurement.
{"formula": "BeAl2O4", "space_group": "Pnma", "property": "relaxed structure and ground state", "method": {"name": "LDA", "program": "dft", "in_general": "The crystal is relaxed with density functional theory in a plane-wave PAW code, using LDA, the local density approximation, with spin. DFT starts from a learned potential's guess (PET-MAD or PET-OMat) where that lies near the starting structure, and from the starting structure too where the guess goes far. A few collinear magnetic orders are tried wherever a moment survives, and the relaxation keeps the starting symmetry unless such an order lowers it. All this is at 0 K, for perfectly ordered crystals, without zero-point energy, spin–orbit coupling, a Hubbard U or long-range dispersion forces.", "caveats": ["Its PAW files were made for PBE, and in tests two programs' LDA formation energies typically differed by 0.01 eV per atom, and by 0.02 in oxides."]}, "values": {"volume_Å3_per_atom": 7.95, "density_g_per_cm3": 3.79, "formation_energy_eV_per_atom": -3.341, "band_gap_eV": 6.66, "least_direct_gap_eV": 6.66, "magnetic_order": "none"}, "structure": {"cell": {"a": 9.329, "b": 5.433, "c": 4.391}, "sites": [["Be", "4c", 0.0925, 0.25, 0.4324], ["Al", "4a", 0, 0, 0], ["Al", "4c", 0.2725, 0.25, 0.9946], ["O", "4c", 0.0904, 0.25, 0.7863], ["O", "4c", 0.4334, 0.25, 0.2403], ["O", "8d", 0.1636, 0.0158, 0.2565]], "relaxed_in": "LDA", "starting_structure": "a measured one from the Crystallography Open Database", "before_relaxation": {"space_group": "Pnma", "cell": {"a": 9.396, "b": 5.471, "c": 4.424}, "sites": [["Be", "4c", 0.0929, 0.25, 0.4333], ["Al", "4a", 0, 0, 0], ["Al", "4c", 0.2731, 0.25, 0.9949], ["O", "4c", 0.0901, 0.25, 0.7874], ["O", "4c", 0.433, 0.25, 0.2422], ["O", "8d", 0.1631, 0.0154, 0.2568]]}}, "measured": ["Measured at 298 K: a = 9.396 Å, b = 5.471 Å and c = 4.424 Å (Hazen and Finger, Physics and Chemistry of Minerals, 1987; COD 9005861). The relaxed volume is 2.1% smaller. In the measured cell, the relaxed fractional coordinates put every atom within 0.01 Å of its measured place."], "notes_on_the_results": {"notes": ["Relaxed BeAl₂O₄: space group Pnma, 28 atoms in the primitive cell, 7.95 Å³ per atom, 3.79 g/cm³", "Neighbours: Be has 4 O (1 at 1.55, 2 at 1.63 and 1 at 1.67 Å) [BeO₄ tetrahedron, angles 98 to 119°]. Al1 has 6 O (2 at 1.85, 2 at 1.88 and 2 at 1.90 Å) [AlO₆ octahedron, angles 83 to 97°]. Al2 has 6 O at 1.85 to 1.99 Å [AlO₆ octahedron, angles 79 to 100°]. O1 has 1 Be at 1.55 Å and 3 Al (2 at 1.85 and 1 at 1.93 Å). O2 has 1 Be at 1.67 Å and 3 Al (1 at 1.85 and 2 at 1.88 Å). O3 has 1 Be at 1.63 Å and 3 Al (1 at 1.88, 1 at 1.90 and 1 at 1.99 Å). The shortest Be–Al distance is 2.49 Å, Al–Al 2.72 Å and Be–Be 3.27 Å.", "Formation energy: −3.341 eV per atom, from hcp Be (space group P6_3/mmc), fcc Al (space group Fm-3m) and O₂ molecules.", "Magnetism: no moments survive from a start with parallel spins.", "Band gap (LDA): 6.66 eV, direct, at Γ."]}, "run_times": {"this_calculation": ["LDA single point, 2 runs (28 atoms): 8 s (180 k-points) and 14 s (48 k-points, spin-polarised) on 4 vCPUs (Intel Xeon).", "LDA relaxation (28 atoms, 48 k-points, 5 steps): 25 s on 4 vCPUs (Intel Xeon).", "LDA single point with band energies (28 atoms, 48 k-points, bands at 86 k-points): 15 s on 16 vCPUs (Intel Xeon).", "LDA single point with band energies (28 atoms, 48 k-points, bands at 4 k-points): 8 s on 4 vCPUs (Intel Xeon).", "Together these used 7.7 vCPU-minutes."]}}